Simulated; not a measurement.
{"formula": "ZnAsF5", "space_group": "C2/c", "property": "band gap", "method": {"name": "HSE06, without phonons or spin–orbit coupling, but for the values that name the coupling", "program": "dft"}, "notes": ["HSE06's band edges were sought on its k-mesh, at points where the ground state's bands lie at or near their edges, and where its own levels pointed to a narrower gap. So a place that symmetry doesn't fix is usually taken from those bands, and is only rough.", "Coordinates of k are in the reciprocal axes of the conventional cell."], "caution": "The crystal's structure or ground state is in some doubt; see the notes after the results.", "values": {"band_gap_eV": 6.53, "gap_type": "indirect, but nearly direct", "valence_top_at": "zone-boundary point k = (0.5, 0.5, 0)", "conduction_bottom_at": "Γ", "least_direct_gap_eV": 6.56, "least_direct_gap_at": "near k = (0.43, 0.53, 0.05)", "band_gap_with_spin_orbit_eV": 6.52}, "structure": {"cell": {"a": 7.144, "b": 7.391, "c": 7.218, "beta": 102.6}, "sites": [["Zn", "4a", 0, 0, 0], ["As", "4e", 0, 0.441, 0.25], ["F", "4e", 0, 0.9152, 0.25], ["F", "8f", 0.1027, 0.2704, 0.1307], ["F", "8f", 0.2216, 0.4242, 0.4632]], "relaxed_in": "r²SCAN", "starting_structure": "a calculated one from the Alexandria database"}, "ground_state": {"method": "r²SCAN", "program": "dft", "energy_above_hull_meV_per_atom": 96, "band_gap_eV": 5.29, "magnetic_order": "none"}, "notes_on_the_results": {"notes": ["The gap with spin–orbit coupling is HSE06's, less the 0.01 eV that the coupling takes from the gap in r²SCAN on this structure.", "The remaining notes are on the crystal's structure and ground state.", "The crystal's relaxation moved far from the starting structure."], "on_the_method": {"known_error": "In our tests on 19 halides to which it gave over 6 eV, HSE06 was 2 eV narrower than the measured gap on average."}}, "run_times": {"this_property": ["HSE06 single point with band energies (14 atoms, 45 k-points, bands at 9 k-points): 18 s on 16 vCPUs (AMD EPYC).", "r²SCAN+SOC single point with band energies (14 atoms, 50 k-points, with a search for the band edges over many further k-points): 12 s on 16 vCPUs (AMD EPYC).", "Together these used 8.0 vCPU-minutes.", "Of these, the runs added for a study of the band edges with spin–orbit coupling (methods run: r²SCAN+SOC) used 3.2 vCPU-minutes.", "A calculation may also rest on runs that weren't added for it."]}}